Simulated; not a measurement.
{"film": "amorphous ZnSnO₃", "guest": "Ge", "method": "Plane-wave PAW DFT in our DFT code, at Γ, in fixed periodic cells with one added atom of the guest. Many starts were proposed by a learned potential, and r²SCAN found every structure here, with a cutoff of 330 eV, coarse grids and a held total spin. Energies are single points at those structures, with a free spin and the program's search for lower electronic states, in r²SCAN, r²SCAN+rVV10 and PBEsol at 570 eV, and in HSE06 and DD-PBE0 at 510 eV. (The cutoffs are smooth, and the program's warnings quote their upper ends, 10% higher.) Another method may prefer another site, spin or path than r²SCAN's. DD-PBE0 is PBE0 with 1/ε∞ of exact exchange, here 0.24. A full shell with a wide gap was tested for a magnetic state only in r²SCAN. There is no spin–orbit coupling, and no thermal or zero-point term. A cell's highest filled and lowest empty Kohn–Sham levels are given where they lie at the guest, shifted for its images, which can put them outside the gap.", "cells": "The film is modelled by 6 periodic cells, with no surface, which were chosen from 8 for a low energy and a wide gap. First the learned potential PET-MAD-S 1.6 quenched them from the melt at a median rate of about 60 K/ps, with springs to keep hot anions from pairing. r²SCAN, in an earlier build of our DFT code, then aged each by keeping whichever of over 100 local disturbances lowered it, and r²SCAN+rVV10 relaxed it to zero stress. This record uses 2 of them.", "check_against_measurements": "We found no measured energy of solution or charge level to check these against. Ten ions' bonds in silica, two silicate glasses and As₂Se₃ were a mean of 3.7% from those in X-ray absorption, and mostly too long, which missed our mark of 3%. The measured ions have compensating charges nearby, which these lack, and six are in a glass of another composition.", "known_errors": "Cells scatter by a median 0.14 eV, and in 10 trials another seed's first search moved the stablest energy by a mean of 0.15 eV (each about 6% of a typical one), and at worst by 0.65 eV. In cells four times as large, 9 energies at charge +1 moved by a mean of 0.02 eV (about 1%), 16 at +2 by 0.10 eV (2%), and 10 at higher charges by 0.25 eV (5%), and at worst by 0.53 eV. About a tenth of charged sites have a potential that is centred away from the guest, and can be further off. VASP's r²SCAN, at the same structures, differed from 21 energies of solution by a mean of 0.04 eV (1.5%). A search twice as hard found a site over 0.1 eV lower for 16 of 81 charges, and ended that much higher for 3. Real films have rarer and deeper sites, and other defects, than a few small cells do, and their density may differ.", "film_alone": {"atoms_in_a_cell": {"O": 63, "Sn": 21, "Zn": 21}, "density_g_per_cm3": 6.42, "r²SCAN_permittivity_at_Γ_as_a_median_of_three_cells": {"static": 15.03, "optical": 4.12}, "gap_at_Γ_eV": {"r²SCAN": 1.27, "r²SCAN+rVV10": 1.23, "PBEsol": 0.72, "HSE06": 2.41, "DD-PBE0": 3.04}}, "definitions": "An energy of solution is that of moving one atom from its own crystal (diamond-type Ge, relaxed in each semilocal method on a dense mesh), or from the vacuum, to the lowest site found in a cell. Any electrons go to or from the middle of that method's gap. A real contact sets another Fermi level, and each eV higher adds the charge × 1 eV, so a negative energy needn't mean that the metal dissolves. A charge is the whole cell's, and needn't be the guest's oxidation state. Its images are corrected by Kumagai and Oba's scheme. Charges from 0 to +4 were tried. A learned potential relaxed over 100 starts in a cell, in its voids and its bonds, and at each charge r²SCAN relaxed the lowest few and some others. In cell 1 r²SCAN also started from low sites found there for Mn, Ti and Pt. In cell 2 r²SCAN also started from low sites found there for Cr, Ti and Mn. The guest replaces no atom, so a slow reaction with the film could end lower. A charge has values only if r²SCAN leaves no loose electron, hole or spin in the film in at least half of the cells, though the film's own bonds may take up or give a pair of electrons. A level under 0 or over the gap lies in a band. Two of the film's atoms count as bonded up to 0.33 Å over their covalent radii's sum, unless both are Si, Ge, B or P and they share two or more N, O or C neighbours. A bond is listed as broken or made only if their distance also changes by over 0.5 Å, and a metal's contacts with metals, Si or Ge aren't listed.", "stablest_charge_at_mid-gap": {"r²SCAN": "+4", "r²SCAN+rVV10": "+4", "PBEsol": "+4", "HSE06": "+4", "DD-PBE0": "+4"}, "its_mean_energy_of_solution_eV": {"from_its_crystal": {"r²SCAN": -4.11, "r²SCAN+rVV10": -4.4, "PBEsol": -4.63}, "from_the_free_atom": {"r²SCAN": -7.99, "r²SCAN+rVV10": -8.46, "PBEsol": -8.78, "HSE06": -9.01, "DD-PBE0": -9.06}}, "references'_moments_μB": {"the_free_atom": 2.0}, "methods_agree_on": {"the_sign_from_its_crystal": true, "the_sign_from_the_free_atom": true}, "by_charge": {"+4": {"mean_from_its_crystal_eV": {"r²SCAN": -4.11, "r²SCAN+rVV10": -4.4, "PBEsol": -4.63}, "mean_from_the_free_atom_eV": {"r²SCAN": -7.99, "r²SCAN+rVV10": -8.46, "PBEsol": -8.78, "HSE06": -9.01, "DD-PBE0": -9.06}, "r²SCAN_lowest_sites": {"cell 1": {"from_its_crystal_eV": -4.03, "charge_correction_in_that_eV": 0.91, "film's_bonds_changed": {"broken": {"Sn–O": 18, "Zn–O": 31}, "made": {"Zn–O": 31, "Sn–O": 19}}, "neighbours_Å": "O 1.81, O 1.82, O 1.88, O 1.91, O 1.94", "guest's_Bader_charge_e": 2.5, "cell's_moment_μB": 0, "atoms_within_3.6_Å_of_the_guest_xyz": "O -1.18 -1.16 -0.73; O -0.89 1.56 -0.28; O 1.73 0.44 0.59; O -0.88 -0.50 1.62; O 1.00 -0.18 -1.65; O 1.06 -2.24 0.53; Sn -0.30 -1.49 -2.48; Sn -0.31 -2.47 1.91; Sn 2.94 0.01 -1.17; Zn -2.88 -0.69 1.20; Sn -2.24 2.36 1.12; Zn -1.94 2.35 -1.78; O 1.16 -1.01 3.21"}, "cell 2": {"from_its_crystal_eV": -4.2, "charge_correction_in_that_eV": 1.78, "film's_bonds_changed": {"broken": {"Sn–O": 3, "Zn–O": 12}, "made": {"Sn–O": 3, "Zn–O": 12}}, "neighbours_Å": "O 1.78, O 1.81, O 1.82, O 1.91, O 1.93", "guest's_Bader_charge_e": 2.49, "cell's_moment_μB": 0, "atoms_within_3.6_Å_of_the_guest_xyz": "O 1.44 -0.56 -0.89; O 0.12 -0.96 1.53; O 0.99 1.39 0.64; O -1.06 -0.96 -1.26; O -1.68 0.83 0.46; O -0.36 1.66 -2.17; Zn 0.67 -2.16 -1.75; Zn -2.76 -0.83 -0.08; Zn 2.33 0.51 1.79; Zn 2.67 0.85 -1.31; Sn -1.94 2.35 -0.91; Zn -0.22 -2.98 1.37; Sn -0.66 -0.32 3.28; Sn -1.36 0.10 -3.16; O -2.21 -2.31 1.38; Sn 0.46 2.92 1.92"}}}}, "charges_with_no_value": {"0": "In r²SCAN an electron lies in the film, away from the guest, in most or all of the cells.", "+1": "In r²SCAN an electron lies in the film, away from the guest, in most or all of the cells.", "+2": "In r²SCAN an electron lies in the film, away from the guest, in most or all of the cells.", "+3": "In r²SCAN an electron lies in the film, away from the guest, in most or all of the cells."}, "notes_on_the_results": {"doubts": ["The search found the cell lower at mid-gap at charge +3, which has no value."]}, "run_times": ["the guest's starting places, by geometry alone, 2 runs: 6 s each on 4 vCPUs (AMD EPYC 9755).", "relaxations with a learned potential, and not DFT, 20 runs (106 atoms): 4 to 20 s each on one shared H100.", "relaxations at each charge, in r²SCAN at the searches' cutoff, in our DFT code, 2 runs (106 atoms): 55 to 72 s each on one H100.", "relaxations at each charge, in r²SCAN at the searches' cutoff, in our DFT code, 4 runs (106 atoms): 2 to 193 s each on 4 vCPUs (AMD EPYC 9755).", "relaxations of the film with the guest taken out, in r²SCAN at the searches' cutoff, in our DFT code, 4 runs (105 atoms): 134 to 583 s each on 4 vCPUs (AMD EPYC 9755).", "single points in r²SCAN, with the search for lower states, in our DFT code, 4 runs (105 atoms): 47 to 134 s each on 8 vCPUs (AMD EPYC 9755).", "single points in r²SCAN, then r²SCAN+rVV10, then PBEsol, with the search for lower states, in our DFT code, 4 runs (105 to 106 atoms): 123 to 154 s each on 8 vCPUs (AMD EPYC, AMD EPYC 9755).", "single points in HSE06, then DD-PBE0, with the search for lower states, in our DFT code, 2 runs (105 atoms): 32 to 37 s each on one H200.", "single points in HSE06, then DD-PBE0, with the search for lower states, in our DFT code, 2 runs (106 atoms): 32 to 35 s each on one H100.", "the free atom in r²SCAN, in our DFT code (1 atoms): 193 s on 8 vCPUs (AMD EPYC).", "the free atom in r²SCAN+rVV10, in our DFT code (1 atoms): 156 s on 8 vCPUs (AMD EPYC).", "the free atom in PBEsol, in our DFT code (1 atoms): 48 s on 8 vCPUs (AMD EPYC).", "the free atom in HSE06, in our DFT code (1 atoms): 116 s on 8 vCPUs (AMD EPYC).", "the free atom in DD-PBE0, in our DFT code (1 atoms): 93 s on 8 vCPUs (AMD EPYC).", "the guest's own crystal, relaxed in r²SCAN, in our DFT code (2 atoms): 9 s on 8 vCPUs (AMD EPYC).", "the guest's own crystal, relaxed in r²SCAN+rVV10, in our DFT code (2 atoms): 16 s on 8 vCPUs (AMD EPYC).", "the guest's own crystal, relaxed in PBEsol, in our DFT code (2 atoms): 8 s on 8 vCPUs (AMD EPYC)."]}